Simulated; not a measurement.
{"molecule": "GeF4(SMe2)", "what": "The cross section and rate for the ionisation of (dimethyl sulfide)tetrafluorogermanium by electrons, with its polarisability, in the gas", "formula": "C2H6F4GeS", "ligands": {"SMe2": "dimethyl sulfide"}, "about": "Each species is calculated as one molecule in vacuum, in its lowest form found. Molecules are chosen to fill series, and some have never been made.", "series": ["The ions of MF4(SMe2), in the gas", "The ions of GeF4L (L neutral), in the gas"], "method": {"structure": "The lowest form found of the neutral, a singlet, from starts that the learned potential OrbMol-v2 proposed. It was relaxed in ωB97X-D3(BJ), in PySCF.", "cross_section": "The binary-encounter-Bethe (BEB) model of Kim and Rudd (Phys. Rev. A 50, 3954), a formula with no fitted constant, on the binding and kinetic energies of Hartree–Fock orbitals from PySCF 2.15.1. Those are in def2-TZVP. The level with the largest share (95%) of the orbital that ωB97X-D3(BJ)'s ion lacks is moved to ωB97M-V's vertical ionisation energy, as is any that lies above that, and the others keep Hartree–Fock's energies, which are often too deep. The rates depend strongly on those levels, so they're rougher than the peak. It's the total over all the ions that a collision gives, but leaves out excitation followed by autoionisation. Orbitals of like energies are listed together. Atoms beyond Ne have that basis uncontracted, and SBKJC core potentials, after Huo and Kim (Chem. Phys. Lett. 319, 576). Ionisation from those cores is left out.", "on_G₀W₀'s_levels": "The same sum, on ωB97X-D3(BJ)'s orbitals in that basis, with their binding energies from PySCF's G₀W₀ (density-fitted, by analytic continuation), and with no level moved. Each estimates a band of the photoelectron spectrum, without spin–orbit coupling, though beyond about 20 eV a real band often breaks up into satellites. Levels that DFT puts deeper than 40 eV only keep DFT's energies, and are marked so. A level's make-up is Löwdin's, in the free atoms' orbitals.", "dipole_and_polarisability": "ωB97M-V without its VV10 term, in PySCF, with all electrons in x2c-TZVPPall and diffuse functions. The polarisability is the electronic part alone, from the dipole in small static fields."}, "checks_against_measurements": ["On 13 measured peak cross sections of main-group molecules (etchants, CO2 and halides of Si, Ga, Ge and Sn), BEB on Hartree–Fock's levels is off by a mean of 1.54 Å² (20.6%), and it misses the limits that were set beforehand (20% in values, 50% in their differences, and 85% of those with the right sign). Its mean signed error is -9.8%, and its largest is 3.71 Å². Its differences between related molecules are 38% off, and 10 of the 11 that are clearly not zero have the right sign. On those 13, BEB on G₀W₀'s levels is off by 22.7%, and misses the limits too. On 7 more (alcohols, oxides of nitrogen and C2H2), which are too few to judge, the two are off by 12.5% and 20.6%, or 16.1% and 19.5% with a rough value for SiMe4.", "The rates, and the cross sections away from the peak, aren't checked.", "On 240 measured photoelectron bands up to 20 eV, of 50 small closed-shell molecules with no metal (matched in order), G₀W₀ is off by a mean of 0.24 eV (1.6%) and at most 1.0 eV, which passes the limit of 3% that was set beforehand. On 58 measured first bands of closed shells, many with heavy atoms, G₀W₀ is off by a mean of 0.15 eV (1.3%) and at most 0.5 eV, which passes the limit of 3% that was set beforehand. Radicals' aren't checked.", "On 16 measured polarisabilities (of hydrides, halides, three metallocenes and OsO4), ωB97M-V is off by a mean of 0.31 Å³ (3.6%), which passes the limit of 6% that was set beforehand, as do its trends. It had no case like this one, so this counts as unchecked."], "vertical_ionisation_energy_eV": {"ωB97M-V": 10.55, "PBE0-D3(BJ)": 10.41, "r²SCAN-D4": 10.25, "B2GP-PLYP-D3(BJ)": 10.57}, "Hartree–Fock_orbitals_[binding_eV,kinetic_eV,electrons]": [[11.5, 29.1, 2, "moved to the ionisation energy"], [13.5, 30.7, 2], [14.9, 29.7, 2], [16.4, 32.7, 2], [16.5, 82.1, 6], [16.8, 40.9, 2], [17.3, 48.7, 4], [17.5, 81.4, 4], [17.6, 72.2, 2], [18.1, 73.7, 2], [18.2, 61.3, 2], [19.1, 72.8, 4], [19.2, 59.3, 2], [21.8, 57.7, 2], [23.7, 28.8, 2], [27.1, 34.1, 2], [30.7, 21.5, 2], [41.7, 105.5, 2], [42.8, 102.4, 6], [307.3, 435.9, 4], [715.1, 1013.4, 8]], "BEB_cross_section_Å²": {"12 eV": 0.18, "15 eV": 0.651, "20 eV": 2.58, "30 eV": 7.17, "50 eV": 11.9, "70 eV": 13.5, "100 eV": 14.0, "200 eV": 12.1, "500 eV": 7.59, "1000 eV": 4.73}, "its_peak": {"eV": 95, "Å²": 14.0}, "BEB_rate_coefficient_for_Maxwellian_electrons_m³_per_s": {"kT = 2 eV": {"value": 1.1e-16, "with_the_methods'_highest_and_lowest_ionisation_energies": [1.1e-16, 1.3e-16]}, "kT = 3 eV": {"value": 1.2e-15, "with_the_methods'_highest_and_lowest_ionisation_energies": [1.2e-15, 1.3e-15]}, "kT = 5 eV": {"value": 1e-14, "with_the_methods'_highest_and_lowest_ionisation_energies": [1e-14, 1e-14]}, "kT = 10 eV": {"value": 6.9e-14, "with_the_methods'_highest_and_lowest_ionisation_energies": [6.9e-14, 7e-14]}}, "on_G₀W₀'s_levels": {"G₀W₀_levels_[binding_eV,kinetic_eV,electrons,make-up]": [[10.9, 33.6, 2, "70% S 3p"], [12.8, 36.4, 2, "45% S 3p, 20% C 2p"], [14.2, 35.4, 2, "51% C 2p, 20% H 1s"], [14.2, 88.2, 4, "98% F 2p"], [14.8, 84.1, 4, "94% F 2p"], [15.2, 75.9, 6, "87% F 2p"], [15.2, 82.3, 2, "96% F 2p"], [15.7, 36.8, 2, "50% C 2p, 29% H 1s"], [16.0, 55.5, 2, "51% F 2p, 25% C 2p"], [16.1, 32.8, 2, "47% C 2p, 21% H 1s"], [16.7, 43.9, 2, "34% F 2p, 33% C 2p"], [16.9, 58.4, 2, "61% F 2p"], [17.0, 71.3, 2, "82% F 2p"], [17.2, 38.8, 2, "31% C 2p, 30% F 2p"], [19.7, 57.0, 2, "58% F 2p, 20% Ge 4s"], [21.2, 28.9, 2, "24% S 3s, 23% H 1s"], [24.1, 35.0, 2, "53% C 2s, 34% H 1s"], [26.5, 21.4, 2, "39% S 3s, 30% C 2s"], [36.1, 105.7, 6, "89% F 2s"], [37.0, 96.0, 2, "84% F 2s"], [281.2, 435.5, 4, "99% C 1s", "DFT's"], [673.3, 1012.9, 8, "100% F 1s", "DFT's"]], "BEB_cross_section_Å²": {"12 eV": 0.119, "15 eV": 0.694, "20 eV": 3.64, "30 eV": 8.98, "50 eV": 14.2, "70 eV": 15.9, "100 eV": 16.2, "200 eV": 13.8, "500 eV": 8.61, "1000 eV": 5.35}, "its_peak": {"eV": 91, "Å²": 16.3}, "BEB_rate_coefficient_for_Maxwellian_electrons_m³_per_s": {"kT = 2 eV": 1.3e-16, "kT = 3 eV": 1.5e-15, "kT = 5 eV": 1.3e-14, "kT = 10 eV": 8.6e-14}, "agreement": "Its first level, at 10.87 eV, is 3% above ωB97M-V's vertical ionisation energy. Its peak is 16% above that on Hartree–Fock's levels, and its rate at kT = 3 eV is 24% above theirs."}, "in_ωB97M-V": {"dipole_moment_D": 6.36, "mean_polarisability_Å³": 11.3}, "atoms_in_ωB97X-D3(BJ)_Å": "Ge 0.000 0.000 0.000; F 0.659 1.495 -0.574; F 0.978 -1.386 0.349; F -1.657 -0.313 -0.396; F -0.242 0.498 1.633; C -0.612 0.356 -3.288; S 0.500 -0.689 -2.347; C -0.324 -2.277 -2.455; H -0.243 1.385 -3.184; H -0.587 0.060 -4.345; H -1.630 0.284 -2.885; H 0.231 -2.967 -1.807; H -0.293 -2.637 -3.492; H -1.360 -2.189 -2.102", "run_times": ["ωB97X-D3(BJ) relaxations of a neutral species, with its vibrations, and its single points in four functionals and with spin–orbit coupling, and its ions at that structure, its Hartree–Fock orbitals and its dipole in small fields, in PySCF (14 atoms): 585 s on 8 vCPUs (AMD EPYC).", "ωB97X-D3(BJ) single points of a neutral and its cation, with the neutral's Hartree–Fock orbitals and G0W0 levels, in PySCF (14 atoms): 230 s on 8 vCPUs (AMD EPYC)."]}